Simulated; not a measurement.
{"formula": "Ag5Au4Sn", "space_group": "C2/m", "property": "electric field gradients and quadrupole couplings", "method": {"name": "r²SCAN", "program": "dft", "known_error": "These runs use's own PAW data, which differ from the ground state's."}, "notes": ["The gradients are for atoms at rest. Vzz is the tensor's principal value of largest size. A coupling is the size of eQVzz/h, for the isotope's tabulated quadrupole moment Q (Stone, IAEA, INDC(NDS)-0833, 2021). A site's number counts its element's sites in the structure's order.", "Spin–orbit coupling is left out, which can move the gradients at and beside Au and Sn. In our tests it moved some heavy elements' by next to nothing, and Bi's in Bi₂Se₃ by over half."], "caution": "Some of these results are doubtful; see the notes after them.", "values": {"sites": {"Ag1": {"Vzz_1e21_V_per_m2": 3.35, "asymmetry": 0.79}, "Ag2": {"Vzz_1e21_V_per_m2": -3.05, "asymmetry": 0.28}, "Ag3": {"Vzz_1e21_V_per_m2": -2.92, "asymmetry": 0.17}, "Au1": {"Vzz_1e21_V_per_m2": 4.71, "asymmetry": 0.32, "Vzz_axis": "at 22° to its shortest bond (to Ag)", "isotope": "197Au", "quadrupole_coupling_size_MHz": 62.3, "highest_NQR_line_MHz": 31.7}, "Au2": {"Vzz_1e21_V_per_m2": 5.06, "asymmetry": 0.07, "Vzz_axis": "at 32° to its shortest bond (to Ag)", "isotope": "197Au", "quadrupole_coupling_size_MHz": 67.0, "highest_NQR_line_MHz": 33.5}, "Sn": {"Vzz_1e21_V_per_m2": 3.56, "asymmetry": 0.21}}}, "structure": {"cell": {"a": 15.239, "b": 3.015, "c": 8.153, "beta": 105.59}, "sites": [["Ag", "2a", 0, 0, 0], ["Ag", "4i", 0.2007, 0, 0.1011], ["Ag", "4i", 0.3975, 0, 0.7049], ["Au", "4i", 0.2018, 0, 0.6017], ["Au", "4i", 0.3986, 0, 0.1892], ["Sn", "2c", 0, 0, 0.5]], "relaxed_in": "r²SCAN", "starting_structure": "a calculated one from the Alexandria database"}, "ground_state": {"method": "r²SCAN", "program": "dft", "energy_above_hull_meV_per_atom": 66, "magnetic_order": "none"}, "notes_on_the_results": {"notes": ["At Au1, a coarser mesh of k-points changes the gradient by 5%.", "By Löwdin's projections in the DFT code, Au1's d orbitals hold 9.78 electrons, and dxy + dx²−y² − (dxz + dyz)/2 − dz² is +0.02, with z along the axis of Vzz; Au2's d orbitals hold 9.77 electrons, and dxy + dx²−y² − (dxz + dyz)/2 − dz² is +0.02, with z along the axis of Vzz. These counts move charge from anions to cations, so they compare only between sites with like neighbours, and to about 0.03 electron. A positive imbalance makes Vzz more positive, but uneven p orbitals, which aren't counted, often outweigh it.", "The gradient at Au1 and Au2 is less sure than the known error says. Those of linear gold(I) were 11 to 38% too small, and those of square-planar gold(III) up to 1.9 mm/s off, most of all where the measured one is near zero.", "At Ag1, Ag2, Ag3 and Sn, a coarser mesh of k-points may change the gradient by up to a quarter, or by 0.04 × 10²¹ V/m² where it is small.", "The remaining notes are on the crystal's structure and ground state.", "Another structure of this formula, one from Alexandria in space group P-1, lies 36 meV per atom below the crystal."]}, "run_times": {"this_property": ["r²SCAN single point with electric field gradients (10 atoms, 2,430 k-points): 49 s on 16 vCPUs (Intel Xeon).", "r²SCAN single point with electric field gradients on a coarser k-mesh as a check (10 atoms, 1,176 k-points): 72 s on 16 vCPUs (Intel Xeon).", "r²SCAN single point (10 atoms, 480 k-points): 20 s on 16 vCPUs (Intel Xeon).", "Together these used 38 vCPU-minutes."]}}